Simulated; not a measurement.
{"formula": "Ca2ZnFeO6", "space_group": "R-3", "property": "magnetic ordering temperature, exchange couplings and magnons", "method": {"name": "r²SCAN linear response, with a classical Monte Carlo", "program": "The DFT code and UppASD 6.0.2"}, "notes": ["The spins are turned slightly, with all the electrons free to relax, and the energy is mapped on E = −Σ J e·e over pairs of unit vectors, so a positive J favours parallel spins.", "The response leaves out the U with which the crystal was relaxed.", "The Curie–Weiss temperature is much rougher than an ordering temperature, and can have the wrong sign where couplings compete.", "A coupling's neighbours are the number of such pairs that an atom of its first site has, on average.", "The remaining notes are on the crystal's structure and ground state.", "r²SCAN+U can choose the wrong magnetic order, or give one to a crystal that really has none."], "caution": "Some of these results are doubtful; see the notes after them.", "values": {"curie_temperature_K": 27, "mean_field_temperature_K": 28, "curie_weiss_temperature_K": 28, "model_keeps_the_order": true, "magnon_bandwidth_meV": 5.3, "mean_spins_with_what_they_induce_μB": {"Fe": 3.99}, "chief_couplings": [{"pair": "Fe–Fe", "distance_Å": 5.27, "neighbours": 6, "J_meV": -0.41}, {"pair": "Fe–Fe", "distance_Å": 5.44, "neighbours": 6, "J_meV": -0.1}, {"pair": "Fe–Fe", "distance_Å": 7.57, "neighbours": 6, "J_meV": 0.2}, {"pair": "Fe–Fe", "distance_Å": 9.03, "neighbours": 6, "J_meV": 0.2}, {"pair": "Fe–Fe", "distance_Å": 9.32, "neighbours": 6, "J_meV": 0.25}, {"pair": "Fe–Fe", "distance_Å": 9.32, "neighbours": 6, "J_meV": 0.09}, {"pair": "Fe–Fe", "distance_Å": 11.86, "neighbours": 6, "J_meV": 0.14}, {"pair": "Fe–Fe", "distance_Å": 11.86, "neighbours": 6, "J_meV": 0.02}]}, "structure": {"cell": {"a": 5.436, "c": 12.7}, "sites": [["Ca", "6c", 0, 0, 0.2514], ["Zn", "3a", 0, 0, 0], ["Fe", "3b", 0, 0, 0.5], ["O", "18f", 0.0157, 0.4368, 0.2488]], "relaxed_in": "r²SCAN+U (U = 2.5 eV on Fe)", "starting_structure": "a calculated one from the Alexandria database"}, "ground_state": {"method": "r²SCAN+U", "program": "dft", "energy_above_hull_meV_per_atom": 119, "magnetic_order": "ferromagnetic"}, "notes_on_the_results": {"notes": ["An oxide or a halide without a gap is often a false metal, whose couplings can be far from the real crystal's.", "In this calculation it is a metal. The moment on O (0.23 μB) counts as induced, and not as a spin. Induced moments are by Hirshfeld's partitioning.", "All of one atom's couplings add up to: Fe +7.29 meV. The model fades them out between 12 and 24 Å, and each sum is of the faded ones, though the chief couplings are given whole. Couplings that aren't listed change these sums markedly.", "In the model this order is stable against every small turn, so no spiral, canting or other order lies lower.", "The magnons are from linear spin-wave theory without anisotropy, and the stiffness D of ħω = Dq² is 106 meV Å². That is an exchange stiffness A of 1.6 pJ/m. But the long waves depend too much on distant couplings for that to be given as a value. The higher magnons would be broadened by the electrons' spin flips.", "The response is on a k-mesh of 1,000 points, with a smearing of 0.1 eV.", "A metal's distant couplings converge slowly. In our test on 142 metals of up to 16 atoms, by the force theorem, a k-mesh 1.5 times as fine, with the couplings faded out by 36 Å, changed the mean-field temperature by a median 1%. It changed those stiffnesses and magnon speeds that we would give as values by a median 3%, and one in ten by over 14%, and it reversed the order's stability against small turns in 9 of the metals.", "The remaining notes are on the crystal's structure and ground state.", "The crystal comes out as a metal with its U, which suits insulators: a U favours moments, and an order of charges or orbitals that would open a gap can be missed."]}, "run_times": {"this_property": ["r²SCAN single point (10 atoms, 5×5×5 k-mesh, spin-polarised, light settings): 95 s on 4 vCPUs (Intel Xeon).", "r²SCAN single point with exchange couplings (10 atoms, 10×10×10 k-mesh, spin-polarised): 16 min on 8 vCPUs (Intel Xeon).", "UppASD, classical Heisenberg Monte Carlo temperature scan with the model's ground state and spin waves (1 spin and 271 couplings per cell, supercells of some thousands of spins): 5.0 min on 2 vCPUs (AMD EPYC).", "Together these used 2.3 vCPU-hours."]}}